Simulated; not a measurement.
{"formula": "Ba2Mg12Ge7", "space_group": "P-3", "property": "effective masses", "method": {"name": "r²SCAN without spin–orbit coupling or phonons, as the bare bands' conductivity masses, averaged over each edge's carriers at 300 K", "program": "The DFT code and BoltzTraP2 26.3.1", "known_error": "In our tests against HSE06 with spin–orbit coupling, r²SCAN's mean masses were 8% off for the electrons of 12 semiconductors and 13% off for the holes of nine, which were mostly too light."}, "notes": ["A carrier's mass is the harmonic mean over directions.", "The distance to the next band is the least at one k-point, among the states within 0.1 eV of the edge."], "caution": "The crystal's structure or ground state is in some doubt; see the notes after the results.", "values": {"electron_mass_mₑ": 0.55, "electron_masses_by_direction_mₑ": {"in the ab plane": 0.68, "along c": 0.4}, "electron_density_of_states_mass_mₑ": 1.7, "effective_density_of_conduction_states_at_300_K_per_cm3": 5.3e+19, "conduction_bottom_at": "L", "distance_to_the_next_conduction_band_eV": 0.21, "hole_mass_mₑ": 0.45, "hole_masses_by_direction_mₑ": {"in the ab plane": 1.3, "along c": 0.2}, "hole_density_of_states_mass_mₑ": 0.56, "effective_density_of_valence_states_at_300_K_per_cm3": 1.1e+19, "valence_top_at": "Γ", "distance_to_the_next_valence_band_eV": 0.05}, "structure": {"cell": {"a": 11.098, "c": 4.438}, "sites": [["Ba", "2d", "1/3", "2/3", 0.2423], ["Mg", "6g", 0.0503, 0.4285, 0.7479], ["Mg", "6g", 0.1099, 0.2535, 0.2403], ["Ge", "1a", 0, 0, 0], ["Ge", "6g", 0.1133, 0.7038, 0.7445]], "relaxed_in": "r²SCAN", "starting_structure": "a calculated one from the Alexandria database"}, "ground_state": {"method": "r²SCAN", "program": "dft", "energy_above_hull_meV_per_atom": 15, "magnetic_order": "none"}, "notes_on_the_results": {"notes": ["The remaining notes are on the crystal's structure and ground state.", "In r²SCAN, a gap as narrow as this crystal's is often half the real one, or less."]}, "run_times": {"this_property": ["r²SCAN single point with band energies, 6 runs (21 atoms, 60 k-points): from 13 s (bands at 30 k-points) to 55 s (bands at 320 k-points) on 16 vCPUs (AMD EPYC), summing to 4.1 min.", "BoltzTraP2, band interpolation and Boltzmann transport (21 atoms, 7 bands, 695 irreducible k-points): 16 s on 4 vCPUs (AMD EPYC).", "Together these used 67 vCPU-minutes."]}}